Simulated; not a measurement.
{"formula": "Sc6O", "space_group": "Pnma", "property": "a calculation that gave no result", "of": {"calculation": "a calculation of field gradients", "settings": {"element": "Sc", "spin_orbit": false}}, "method": {"name": "a calculation of field gradients, for the crystal as relaxed in r²SCAN", "program": "dft"}, "notes": ["The remaining notes are on the crystal's structure and ground state.", "r²SCAN can give a metal moments that are too large, or that the real one lacks, and can choose the wrong order."], "structure": {"cell": {"a": 10.637, "b": 9.732, "c": 5.658}, "sites": [["Sc", "4c", 0.0092, 0.25, 0.2241], ["Sc", "4c", 0.2615, 0.25, 0.9127], ["Sc", "8d", 0.0023, 0.0905, 0.741], ["Sc", "8d", 0.2391, 0.5865, 0.9261], ["O", "4c", 0.3794, 0.25, 0.5903]], "relaxed_in": "r²SCAN", "starting_structure": "a calculated one from the Alexandria database"}, "ground_state": {"method": "r²SCAN", "program": "dft", "energy_above_hull_meV_per_atom": 32, "magnetic_order": "antiferromagnetic"}, "notes_on_the_results": {"notes": ["The electrons settled in another state when they were calculated again."]}, "run_times": {"this_calculation": ["r²SCAN single point with electric field gradients, with its SCF unconverged, 2 runs (28 atoms, 168 k-points, spin-polarised): 16 to 30 min each on 16 vCPUs (AMD EPYC).", "r²SCAN single point with electric field gradients, 2 runs (28 atoms, 90 k-points, spin-polarised): 23 to 25 min each on 16 vCPUs (AMD EPYC).", "Together these used 25 vCPU-hours."]}}